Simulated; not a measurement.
{"formula": "Bi2MnTiO6", "space_group": "Pm", "property": "electric field gradients and quadrupole couplings", "method": {"name": "r²SCAN+U (U = 1.7 eV on Mn and 1.4 eV on Ti)", "program": "dft", "known_error": "In our tests on 74 crystals, none a known magnet or with a U, 83 quadrupole couplings lay typically 10% from the measured ones, but small ones can be far off, and in four salts with nearly degenerate d orbitals Fe's Mössbauer splittings were mostly 1.6 to 3 times too large."}, "notes": ["The gradients are for atoms at rest. Vzz is the tensor's principal value of largest size. A coupling is the size of eQVzz/h, for the isotope's tabulated quadrupole moment Q (Stone, IAEA, INDC(NDS)-0833, 2021, and for Bi arXiv:2503.19488). A site's number counts its element's sites in the structure's order. The gradients are calculated with harder PAW data than usual, which can change the gradients at elements other than Bi by about a tenth.", "Spin–orbit coupling is left out, which can move the gradients at and beside Bi. In our tests it moved some heavy elements' by next to nothing, and Bi's in Bi₂Se₃ by over half.", "The gradients are those of the magnetic state, whose order, uneven filling of the orbitals or slight distortion can give a site a gradient or an asymmetry that the structure's symmetry forbids. Where it makes a site's atoms differ, the largest is given. An NQR line leaves out the hyperfine field of that order, which would split it.", "The remaining notes are on the crystal's structure and ground state.", "In our tests on oxides, the gap in r²SCAN with a U missed measured ones by 0.5 eV on average, and was about as often too wide as too narrow.", "With spin–orbit coupling a gap in r²SCAN+U is usually too narrow, so it needn't be nearer the real one than the gap without.", "r²SCAN+U can choose the wrong magnetic order, or give one to a crystal that really has none."], "caution": "Some of these results are doubtful; see the notes after them.", "values": {"sites": {"Bi1": {"Vzz_1e21_V_per_m2": -59.3, "asymmetry": 0.43, "Vzz_axis": "at 37° to its shortest bond (to O)", "isotope": "209Bi", "quadrupole_coupling_size_MHz": 605, "highest_NQR_line_MHz": 99.3}, "Bi2": {"Vzz_1e21_V_per_m2": -49.0, "asymmetry": 0.51, "Vzz_axis": "at 36° to its shortest bond (to O)", "isotope": "209Bi", "quadrupole_coupling_size_MHz": 500, "highest_NQR_line_MHz": 81.6}, "Mn": {"Vzz_1e21_V_per_m2": -4.25, "asymmetry": 0.67, "isotope": "55Mn", "quadrupole_coupling_size_MHz": 33.9, "highest_NQR_line_MHz": 9.49}, "Ti": {"Vzz_1e21_V_per_m2": -0.78, "asymmetry": 0.89, "isotope": "49Ti", "quadrupole_coupling_size_MHz": 4.63, "highest_NQR_line_MHz": 0.908}, "O1": {"Vzz_1e21_V_per_m2": 3.96, "asymmetry": 0.39, "isotope": "17O", "quadrupole_coupling_size_MHz": 2.45, "highest_NQR_line_MHz": 0.716}, "O2": {"Vzz_1e21_V_per_m2": -1.32, "asymmetry": 0.9, "isotope": "17O", "quadrupole_coupling_size_MHz": 0.816, "highest_NQR_line_MHz": 0.22}, "O3": {"Vzz_1e21_V_per_m2": 3.77, "asymmetry": 0.72, "isotope": "17O", "quadrupole_coupling_size_MHz": 2.34, "highest_NQR_line_MHz": 0.648}, "O4": {"Vzz_1e21_V_per_m2": 3.1, "asymmetry": 0.22, "isotope": "17O", "quadrupole_coupling_size_MHz": 1.92, "highest_NQR_line_MHz": 0.57}}}, "structure": {"cell": {"a": 4.911, "b": 5.429, "c": 5.43, "beta": 92.76}, "sites": [["Bi", "1a", 0, 0, 0], ["Bi", "1b", 0.0248, 0.5, 0.5374], ["Mn", "1a", 0.4445, 0, 0.5689], ["Ti", "1b", 0.4206, 0.5, 0.0874], ["O", "1a", 0.8473, 0, 0.6255], ["O", "1b", 0.7814, 0.5, 0.1084], ["O", "2c", 0.2894, 0.2669, 0.3243], ["O", "2c", 0.2864, 0.2593, 0.8407]], "relaxed_in": "r²SCAN+U (U = 1.7 eV on Mn and 1.4 eV on Ti)", "starting_structure": "a calculated one from the Alexandria database"}, "ground_state": {"method": "r²SCAN+U", "program": "dft", "energy_above_hull_meV_per_atom": 37, "magnetic_order": "antiferromagnetic"}, "notes_on_the_results": {"notes": ["By Löwdin's projections, Bi1's p orbital along the axis of Vzz holds 0.66 electrons, and the two across it 0.52 each on average; Bi2's p orbital along the axis of Vzz holds 0.63 electrons, and the two across it 0.52 each on average. These counts move charge from anions to cations, so they compare only between sites with like neighbours, and to about 0.03 electron. In our tests an imbalance of under 0.2 electron followed the gradient poorly.", "Where the asymmetry is near 1, Vzz's sign and axis say little."]}, "run_times": {"this_property": ["r²SCAN+U single point with electric field gradients (20 atoms, 144 k-points, spin-polarised, 800 eV cutoff): 53 s on 16 vCPUs (AMD EPYC).", "r²SCAN+U single point (20 atoms, 144 k-points, spin-polarised): 44 s on 16 vCPUs (AMD EPYC).", "Together these used 26 vCPU-minutes."]}}